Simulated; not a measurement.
{"material": "amorphous Zn₃₈Ga₃₇In₂₅ oxide", "family": "amorphous oxide semiconductors", "design": {"base": "Zn", "second": "Ga", "second_percent": 37, "third": "In", "third_percent": 25, "fourth": null, "fourth_percent": 0}, "nominal_atomic_percent": {"Ga": 16.02, "In": 10.82, "O": 56.71, "Zn": 16.45}, "method": "One cell of this glass, which learned potentials quenched from the melt and DFT then relaxed. One cell's values scatter about the glass's. Springs kept the hot anions from pairing. So fast a quench leaves more disorder than a real glass has, and the composition may really crystallise or unmix. VASP then calculated the cells in r²SCAN+rVV10 at one k-point, without spin. A cell counts as relaxed if no force is over 0.15 eV/Å. A learned potential proposes how the ions follow a strain or a field, and directions in which it slides are pinned. That can leave one cell's modulus a fifth too high. The moduli are Voigt's averages, an upper bound. Neighbours are counted within 1.32 times the cation's usual distance to its three nearest anions, and their means are over the cations. The mean bond length averages each kind of bond's median. The formation energy is from the elements' crystals and molecules, whose runs had their own cutoff and k-meshes, with no correction. The electrons' responses are plain r²SCAN's. ε∞ is from our DFT code, by perturbation theory on a 3×3×3 mesh, with the cells as VASP had relaxed them. The ions' part of κ is VASP's, with Born charges from a finite field at one k-point. The spectrum is VASP's, of independent electrons on a 3×3×3 mesh, with the empty bands raised by HSE06's shift. Tauc's line is fitted where α is 30,000 to 200,000 per cm, and no gap is given where it ends well below the cells' lowest transitions. The index is at 633 nm, from our DFT code's ε∞, with that spectrum's dispersion.", "check_against_measurements": {"summary": "Against measurements on dense films and bulk glasses of oxides and oxynitrides, this method's mean error, and its root-mean-square error in a change, were: density 1% low and 5% (45 cases); Young's modulus 18% low and 21% (29 cases); index 1% high and 3% (34 cases); dielectric constant κ 3% low and 37% (76 cases); Tauc gap 13% low and 23% (31 cases, and 1 with no value). Over amorphous materials of all sorts, they were 1% high and 2% for 50 bond lengths, and 1% high and 13% for 53 coordination numbers. No formation energy or thermal conductivity was compared. Those cases had ε∞ from VASP's finite field at one k-point, so the index and κ with our DFT code's ε∞ haven't been compared with measurements.", "properties": {"density": {"bar": "met", "least_change_taken_as_resolved": "12%"}, "Young's modulus": {"bar": "missed, with an error in a change of 21% (23% among films), against a bar of 11% and 64% for predicting no change", "least_change_taken_as_resolved": "26%"}, "refractive index": {"bar": "missed, with an error in a change of 4.1% among films, against a bar of 3.5% and 19% for predicting no change", "least_change_taken_as_resolved": "7%"}, "dielectric constant κ": {"bar": "missed, with an error in a change of 37% (45% among films), against a bar of 15% and 90% for predicting no change", "least_change_taken_as_resolved": "57%"}, "mean bond length": {"bar": "missed, with an error in a change of 2.7% among films, against a bar of 2% and 22% for predicting no change", "least_change_taken_as_resolved": "4%"}, "mean coordination number": {"bar": "missed, with an error in a change of 13% (15% among films), against a bar of 10% and 69% for predicting no change", "least_change_taken_as_resolved": "17%"}}}, "atoms_in_the_cell": {"Ga": 16, "In": 10, "O": 55, "Zn": 16}, "density_g_per_cm3": 5.643, "youngs_modulus_gpa": 100.356, "mean_coordination": 4.643, "mean_bond_length_angstrom": 1.993, "formation_energy_ev_per_atom": -1.779, "static_dielectric_constant": 12.511, "refractive_index": 2.035, "bulk_modulus_gpa": 107.197, "shear_modulus_gpa": 37.336, "electronic_dielectric_constant": 3.946, "hse06_gap_between_levels_at_gamma_ev": 2.475, "failures": [], "structure_from_the_learned_potential": {"cubic_cell_side_angstrom": 10.746, "positions_angstrom": {"Ga": [[4.66, 0.823, 8.207], [0.835, 10.283, 9.208], [2.829, 4.098, 3.316], [3.13, 0.959, 4.142], [7.026, 4.579, 5.392], [0.383, 1.507, 2.874], [6.232, 8.778, 7.183], [8.916, 8.509, 9.423], [1.733, 4.535, 9.837], [7.851, 3.052, 1.907], [1.611, 2.118, 7.947], [9.917, 4.206, 7.021], [6.522, 0.277, 3.811], [4.917, 3.752, 0.046], [8.971, 0.374, 0.565], [5.979, 5.181, 2.74]], "In": [[3.432, 9.017, 6.379], [9.02, 7.227, 6.483], [6.365, 8.169, 0.722], [0.911, 7.132, 4.378], [5.399, 0.559, 1.166], [9.294, 9.613, 3.674], [4.32, 5.966, 8.604], [1.032, 9.263, 1.575], [3.474, 8.962, 10.181], [8.946, 6.585, 1.685]], "O": [[4.057, 5.276, 2.491], [8.603, 2.127, 0.331], [10.49, 0.551, 4.476], [9.869, 10.029, 9.991], [3.436, 1.986, 7.564], [7.449, 9.176, 8.502], [1.815, 10.607, 0.02], [6.887, 1.463, 2.428], [2.133, 9.112, 8.489], [0.597, 0.58, 7.717], [2.485, 10.679, 5.526], [1.969, 8.576, 3.286], [8.85, 4.564, 1.256], [10.197, 0.132, 1.91], [2.014, 7.483, 6.195], [7.28, 10.256, 0.44], [4.7, 0.173, 3.517], [2.125, 7.778, 0.516], [3.884, 5.097, 6.686], [4.223, 2.1, 0.516], [10.396, 5.823, 3.175], [8.926, 3.474, 5.651], [2.098, 5.806, 8.533], [10.048, 7.82, 8.204], [6.216, 3.994, 1.31], [7.708, 5.555, 6.824], [8.964, 3.692, 8.476], [7.495, 4.191, 3.567], [9.698, 2.699, 3.013], [2.052, 0.725, 2.626], [4.73, 7.821, 7.643], [6.389, 1.586, 8.459], [10.272, 8.625, 5.265], [7.633, 0.653, 5.203], [3.375, 4.793, 10.637], [7.263, 9.418, 3.261], [8.158, 7.437, 10.664], [4.791, 10.532, 9.721], [4.686, 9.313, 1.385], [4.765, 7.214, 10.409], [6.154, 3.245, 6.315], [5.189, 10.356, 6.839], [5.815, 5.761, 4.558], [6.841, 6.848, 2.327], [9.978, 8.299, 2.191], [10.519, 5.766, 6.162], [1.569, 2.661, 9.727], [5.573, 4.384, 9.182], [2.224, 5.399, 4.485], [1.575, 3.226, 2.218], [0.91, 3.494, 6.993], [4.519, 8.146, 4.689], [7.345, 8.265, 5.837], [0.235, 5.002, 10.693], [3.463, 2.753, 4.461]], "Zn": [[3.829, 9.02, 3.125], [6.855, 1.481, 6.646], [6.909, 0.035, 9.372], [0.613, 10.327, 5.926], [2.311, 1.747, 0.648], [4.21, 3.268, 6.239], [7.104, 4.058, 8.155], [9.49, 4.46, 4.087], [1.88, 5.178, 6.526], [9.442, 3.791, 10.275], [3.992, 6.277, 5.106], [3.365, 6.405, 1.03], [9.087, 1.83, 4.77], [6.418, 7.773, 4.189], [1.173, 7.423, 8.009], [0.126, 4.416, 1.783]]}}, "structure_relaxed_by_dft": {"cubic_cell_side_angstrom": 10.723, "positions_angstrom": {"Ga": [[4.591, 0.874, 8.245], [0.832, 10.238, 9.16], [2.821, 4.1, 3.312], [3.133, 0.958, 4.113], [7.071, 4.543, 5.421], [0.384, 1.534, 2.868], [6.257, 8.804, 7.146], [8.904, 8.494, 9.41], [1.714, 4.527, 9.793], [7.849, 3.03, 1.922], [1.523, 2.139, 7.928], [9.74, 4.346, 7.026], [6.537, 0.23, 3.781], [4.87, 3.748, 0.086], [8.947, 0.37, 0.569], [5.971, 5.149, 2.771]], "In": [[3.453, 9.029, 6.373], [9.053, 7.297, 6.446], [6.341, 8.145, 0.735], [0.924, 7.108, 4.386], [5.373, 0.548, 1.193], [9.287, 9.619, 3.644], [4.341, 5.976, 8.572], [1.015, 9.245, 1.557], [3.461, 8.937, 10.164], [8.913, 6.578, 1.671]], "O": [[4.059, 5.287, 2.51], [8.565, 2.121, 0.314], [10.514, 0.569, 4.468], [9.864, 9.999, 9.998], [3.374, 2.022, 7.564], [7.484, 9.219, 8.451], [1.824, 10.559, 10.718], [6.872, 1.444, 2.421], [2.176, 9.11, 8.437], [0.561, 0.565, 7.675], [2.511, 10.677, 5.523], [1.941, 8.571, 3.279], [8.848, 4.558, 1.263], [10.187, 0.146, 1.909], [2.058, 7.508, 6.159], [7.254, 10.22, 0.447], [4.705, 0.166, 3.498], [2.1, 7.754, 0.514], [3.882, 5.091, 6.685], [4.202, 2.062, 0.491], [10.387, 5.831, 3.162], [8.931, 3.48, 5.605], [2.146, 5.82, 8.528], [10.074, 7.867, 8.184], [6.196, 3.958, 1.326], [7.915, 5.538, 6.768], [8.876, 3.602, 8.464], [7.475, 4.173, 3.562], [9.617, 2.656, 3.014], [2.064, 0.729, 2.584], [4.765, 7.839, 7.618], [6.358, 1.616, 8.451], [10.27, 8.641, 5.23], [7.664, 0.566, 5.182], [3.305, 4.744, 10.701], [7.266, 9.357, 3.191], [8.115, 7.404, 10.621], [4.788, 10.5, 9.699], [4.652, 9.278, 1.375], [4.75, 7.189, 10.377], [6.161, 3.183, 6.312], [5.226, 10.425, 6.825], [5.824, 5.735, 4.611], [6.819, 6.813, 2.322], [9.934, 8.296, 2.15], [10.579, 5.84, 6.179], [1.516, 2.643, 9.734], [5.52, 4.361, 9.185], [2.227, 5.387, 4.495], [1.521, 3.233, 2.248], [0.8, 3.554, 7.057], [4.534, 8.147, 4.682], [7.352, 8.273, 5.794], [0.194, 5.052, 10.599], [3.479, 2.752, 4.438]], "Zn": [[3.803, 8.986, 3.117], [6.685, 1.319, 6.559], [6.885, 0.059, 9.374], [0.637, 10.287, 5.904], [2.295, 1.712, 0.635], [4.205, 3.274, 6.219], [6.982, 3.642, 8.244], [9.49, 4.417, 4.011], [1.858, 5.135, 6.522], [9.386, 3.805, 10.242], [3.988, 6.285, 5.121], [3.341, 6.394, 1.041], [9.094, 1.801, 4.833], [6.421, 7.728, 4.17], [1.203, 7.402, 7.955], [0.165, 4.483, 1.714]]}}, "run_times": ["r²SCAN response to a field in our DFT code, 3 runs (97 atoms): 25 to 28 s each on one H100."]}